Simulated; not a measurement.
{"formula": "BaZrO3", "space_group": "R-3c", "property": "Seebeck coefficient against doping and temperature", "of": {"carriers": "holes"}, "method": {"name": "Boltzmann equation at a constant relaxation time, on r²SCAN's bands with spin–orbit coupling", "program": "The DFT code and BoltzTraP2 26.3.1", "known_error": "In our only tests with gaps over 1 eV in r²SCAN, on three oxides and TiCoSb, whose gaps reach 2.2 eV, it fell short of all 14 measured coefficients, typically by a third."}, "notes": ["BoltzTraP2 interpolated the bands from 191 k-points that symmetry leaves distinct, and misses further points near the edges by about 1 meV.", "Each mass is that of one parabolic band with as many holes and the same conductivity or Seebeck coefficient.", "The values without an axis are for grains of all orientations side by side.", "While one sign of carrier conducts, the coefficient depends on how the relaxation time changes with energy, and not on its length. The second set of values has scattering in proportion to the density of states, which in doped crystals missed measurements by more, nearly always falling short, and sometimes had the wrong sign.", "Doping only moves the Fermi level in the static crystal's bands, which is crude at 10²¹ per cm³. Phonon drag and polarons are left out, and whether the crystal can be so doped or so heated isn't calculated.", "The remaining notes are on the crystal's structure and ground state.", "The gap in r²SCAN is typically 20 to 30% too narrow, by our tests."], "caution": "Some of these results are doubtful; see the notes after them.", "values": {"net_doping_per_cm3": [1e+18, 1e+19, 1e+20, 1e+21], "seebeck_coefficient_microvolt_per_K": {"300 K": [748, 550, 353, 164], "600 K": [818, 620, 422, 225], "900 K": [853, 655, 456, 258]}, "seebeck_coefficient_with_scattering_by_density_of_states_microvolt_per_K": {"300 K": [696, 499, 307, 146], "600 K": [796, 598, 400, 209], "900 K": [832, 633, 435, 238]}, "seebeck_coefficient_by_axis_microvolt_per_K": {"a": {"300 K": [748, 550, 353, 164], "600 K": [818, 620, 422, 225], "900 K": [853, 655, 456, 258]}, "c": {"300 K": [748, 550, 353, 164], "600 K": [819, 620, 422, 226], "900 K": [854, 655, 457, 259]}}, "conductivity_over_relaxation_time_1e18_per_ohm_m_s": {"300 K": [0.014, 0.14, 1.4, 13], "600 K": [0.013, 0.13, 1.3, 13], "900 K": [0.012, 0.12, 1.2, 12]}, "conductivity_over_relaxation_time_by_axis_1e18_per_ohm_m_s": {"a": {"300 K": [0.014, 0.14, 1.4, 13], "600 K": [0.013, 0.13, 1.3, 13], "900 K": [0.012, 0.12, 1.2, 12]}, "c": {"300 K": [0.014, 0.14, 1.4, 13], "600 K": [0.013, 0.13, 1.3, 13], "900 K": [0.012, 0.12, 1.2, 12]}}, "fermi_level_below_the_valence_band_top_eV": {"300 K": [-0.15, -0.1, -0.03, 0.04], "600 K": [-0.37, -0.25, -0.13, 0.0], "900 K": [-0.6, -0.42, -0.24, -0.05]}, "conductivity_mass_in_electron_masses": {"300 K": [2.1, 2.1, 2.1, 2.1], "600 K": [2.2, 2.2, 2.2, 2.2], "900 K": [2.3, 2.3, 2.3, 2.3]}, "seebeck_mass_in_electron_masses": {"300 K": [7.2, 7.2, 7.2, 7.0], "600 K": [6.2, 6.2, 6.2, 6.0], "900 K": [5.4, 5.4, 5.4, 5.2]}, "highest_power_factor_over_relaxation_time_1e10_W_per_m_K2_s": {"300 K": 36, "600 K": 66, "900 K": 82}, "doping_at_that_power_factor_per_cm3": {"300 K": 1e+21, "600 K": 1e+21, "900 K": 1e+21}, "seebeck_coefficient_at_that_power_factor_microvolt_per_K": {"300 K": 164, "600 K": 225, "900 K": 258}, "gap_of_these_bands_eV": 3.71}, "structure": {"cell": {"a": 5.947, "c": 14.564}, "sites": [["Ba", "6a", 0, 0, 0.25], ["Zr", "6b", 0, 0, 0], ["O", "18e", 0.4921, 0, 0.25]], "relaxed_in": "r²SCAN", "starting_structure": "a calculated one from the Open Quantum Materials Database"}, "ground_state": {"method": "r²SCAN", "program": "dft", "energy_above_hull_meV_per_atom": 0, "magnetic_order": "none"}, "notes_on_the_results": {"notes": ["The bands have a gap of 3.71 eV, against a gap of 3.74 eV without spin–orbit coupling.", "Within 0.3 eV of their top, the valence bands have maxima at Γ (one valley, shared by 2 bands), at Γ (one valley, 0.02 eV lower) and at Γ (one valley, shared by 2 bands, 0.19 eV lower).", "The highest power factor is sought among the dopings of 10¹⁷ to 10²¹ per cm³ that give the coefficient the carriers' own sign, and leave the Fermi level within 0.5 eV of the gap. At 300, 600 and 900 K it is still rising at one of those limits.", "The remaining notes are on the crystal's structure and ground state.", "The crystal's structure is within 0.1 Å of space group Pm-3m."]}, "run_times": {"this_property": ["r²SCAN+SOC single point with band energies, 3 runs (10 atoms, 4×4×4 k-mesh): from 10 s (bands at 43 k-points) to 25 s (bands at 128 k-points) on 16 vCPUs (Intel Xeon), summing to 48 s.", "BoltzTraP2, band interpolation and Boltzmann transport (10 atoms, 12 bands, 191 irreducible k-points): 5 s on 4 vCPUs (AMD EPYC).", "BoltzTraP2, band interpolation and search for valleys (10 atoms, 12 bands, 191 irreducible k-points): 3 s on 4 vCPUs (AMD EPYC).", "Together these used 13 vCPU-minutes."]}}